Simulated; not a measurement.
{"formula": "C2H7N7O", "space_group": "P2_1/c", "property": "effective masses", "method": {"name": "r²SCAN+rVV10 without spin–orbit coupling or phonons, as the bare bands' conductivity masses, averaged over each edge's carriers at 300 K", "program": "The DFT code and BoltzTraP2 26.3.1"}, "notes": ["A carrier's mass is the harmonic mean over directions.", "The distance to the next band is the least at one k-point, among the states within 0.1 eV of the edge.", "A density-of-states mass gives the effective density of states at 300 K, and can lie under the conductivity mass where a band isn't parabolic.", "Values are capped at 50 mₑ. A heavier mass is only rough, and the interpolation's noise can make it far too light.", "Coordinates of k are in the reciprocal axes of the conventional cell.", "The remaining notes are on the crystal's structure and ground state.", "In a crystal of molecules, the gap in r²SCAN+rVV10 was typically 35 to 45% narrower than by G₀W₀ in our tests."], "caution": "Some of these results are doubtful; see the notes after them.", "values": {"electron_mass_mₑ": 16, "electron_masses_by_direction_mₑ": {"along a": 5.4, "normal to the ab plane": "over 50", "along b": "over 50"}, "electron_density_of_states_mass_mₑ": 12, "effective_density_of_conduction_states_at_300_K_per_cm3": 1.1e+21, "conduction_bottom_at": "zone-boundary point k = (0.5, 0.5, 0)", "distance_to_the_next_conduction_band_eV": 0.0, "hole_mass_mₑ": 45, "hole_masses_by_direction_mₑ": {"at 4° from a": 19, "at 4° from the normal to the ab plane": "over 50", "along b": "over 50"}, "hole_density_of_states_mass_mₑ": 17, "effective_density_of_valence_states_at_300_K_per_cm3": 1.7e+21, "valence_top_at": "Γ", "distance_to_the_next_valence_band_eV": 0.0}, "structure": {"cell": {"a": 3.435, "b": 17.31, "c": 9.648, "beta": 99.29}, "sites": [["C", "4e", 0.1354, 0.1548, 0.0766], ["C", "4e", 0.3409, 0.0327, 0.6724], ["H", "4e", 0.0926, 0.0635, 0.4575], ["H", "4e", 0.0614, 0.5539, 0.3588], ["H", "4e", 0.0534, 0.6927, 0.6227], ["H", "4e", 0.1772, 0.5723, 0.5408], ["H", "4e", 0.2287, 0.2409, 0.4911], ["H", "4e", 0.4586, 0.2259, 0.2171], ["H", "4e", 0.4467, 0.1302, 0.2659], ["O", "4e", 0.2274, 0.5364, 0.1841], ["N", "4e", 0.0101, 0.584, 0.445], ["N", "4e", 0.1032, 0.2059, 0.9729], ["N", "4e", 0.2703, 0.0763, 0.5533], ["N", "4e", 0.3149, 0.1746, 0.2067], ["N", "4e", 0.4288, 0.1465, 0.5796], ["N", "4e", 0.4055, 0.6464, 0.7902], ["N", "4e", 0.4493, 0.578, 0.7288]], "relaxed_in": "r²SCAN+rVV10", "starting_structure": "a calculated one from the Materials Cloud three-dimensional crystals database, as copied in the data set Massive Atomic Diversity"}, "ground_state": {"method": "r²SCAN+rVV10", "program": "dft", "energy_above_hull_meV_per_atom": 112, "magnetic_order": "none"}, "notes_on_the_results": {"notes": ["Electrons, whose edge lies at the zone-boundary point k = (0.5, 0.5, 0): 5.37 mₑ along a, 320 normal to the ab plane and 540 along b, with a harmonic mean of 15.7. Their density-of-states mass, with all bands and valleys, is 12.3 mₑ. Two bands meet at the edge, to within 5 meV.", "Holes, whose edge lies at Γ: 19.4 mₑ at 4° from a, 86 at 4° from the normal to the ab plane and 240 along b, with a harmonic mean of 44.6. Their density-of-states mass, with all bands and valleys, is 16.9 mₑ. At the edge's own wavevector, the next band lies 0.01 eV lower. Among the states within 0.1 eV of the edge, that vertical distance falls to zero.", "HSE06 puts the conduction bottom at zone-boundary point k = (0.5, 0, 0), so the electrons' masses may differ from these."], "on_the_method": {"known_error": "We have no test on crystals of molecules or on bands as narrow as its electrons' and holes', whose masses depend strongly on the functional, and whose real carriers often hop as small polarons."}}, "run_times": {"this_property": ["r²SCAN+rVV10 single point with band energies, 4 runs (68 atoms, 20 k-points): from 21 s (bands at 40 k-points) to 1.8 min (bands at 320 k-points) on 16 vCPUs (Intel Xeon), summing to 4.6 min.", "BoltzTraP2, band interpolation and Boltzmann transport (68 atoms, 8 bands, 92 irreducible k-points): 3 s on 4 vCPUs (AMD EPYC).", "Together these used 74 vCPU-minutes."]}}